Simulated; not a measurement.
{"material": "amorphous C₆₃H₂₀Si₁₀N₇ at 2.733 g/cm³", "nominal_atomic_percent": {"C": 63.0, "H": 20.0, "N": 7.0, "Si": 10.0}, "how_its_cells_were_made": "Learned potentials (NEPs) cooled 6 melts of about 118 atoms (starting temperature 4000 K) at 8.8 to 35 K/ps, at the stated density. Of several coolings of each, the amorphous one of lowest energy was annealed by the learned potential PET-MAD. The amorphous ones were 6 from NEP89. VASP, in r²SCAN+rVV10 without spin, then relaxed each glass's atoms at 0 K. Springs hindered gas molecules from forming while it was hot. The density is an input. So fast a quench leaves far more dangling bonds than a real film has, and the composition may really crystallise or unmix.", "cell": "Number 2 of 6. One cell's values scatter about the glass's.", "atoms_in_the_cell": {"C": 73, "H": 23, "N": 9, "Si": 11}, "structure": {"method": "A learned potential's quench, last relaxed in r²SCAN+rVV10 by our DFT code.", "cubic_cell_side_angstrom": 9.326, "positions_angstrom": {"C": [[5.74, 4.38, 6.49], [6.15, 4.7, 7.81], [5.33, 5.18, 5.25], [3.31, 4.25, 5.99], [2.44, 6.93, 2.11], [5.93, 2.05, 6.91], [1.92, 6.28, 4.45], [3.26, 7.72, 7.61], [2.14, 2.59, 1.56], [6.18, 7.41, 2.17], [2.04, 4.0, 5.44], [1.97, 8.16, 1.37], [2.82, 9.18, 0.79], [1.41, 4.91, 4.56], [8.19, 8.24, 8.63], [4.53, 1.61, 0.94], [1.38, 7.0, 3.28], [2.99, 1.97, 6.18], [1.71, 4.35, 3.15], [8.39, 5.85, 3.41], [1.78, 2.56, 5.41], [6.57, 2.29, 8.11], [3.72, 8.91, 6.99], [7.25, 1.25, 8.78], [3.9, 0.55, 3.06], [4.61, 2.89, 4.18], [4.04, 0.33, 1.49], [5.08, 9.19, 7.13], [6.15, 3.27, 1.86], [1.65, 5.83, 7.84], [2.68, 4.93, 8.43], [0.75, 7.72, 0.68], [6.93, 3.74, 0.69], [7.7, 4.88, 1.17], [3.93, 5.58, 5.68], [4.29, 5.59, 1.13], [0.14, 8.61, 9.21], [7.12, 9.21, 8.46], [6.05, 6.48, 5.2], [6.39, 6.06, 8.25], [4.1, 2.91, 5.53], [5.34, 3.09, 6.3], [2.03, 2.95, 3.0], [5.93, 8.54, 8.02], [2.85, 1.88, 8.74], [3.36, 2.53, 0.63], [7.38, 5.18, 2.56], [4.85, 7.43, 2.67], [6.54, 4.04, 3.1], [5.57, 7.17, 8.27], [3.58, 5.92, 9.16], [3.14, 6.61, 4.9], [4.7, 1.87, 3.26], [5.28, 4.27, 3.94], [1.97, 2.06, 3.99], [6.5, 3.6, 8.63], [4.17, 6.95, 8.31], [2.78, 0.47, 6.24], [2.49, 9.1, 4.91], [5.3, 2.23, 2.01], [0.07, 6.55, 1.23], [3.9, 6.65, 2.12], [0.14, 6.46, 2.64], [2.97, 2.55, 7.57], [8.7, 5.56, 0.46], [4.28, 8.46, 3.59], [3.12, 3.93, 7.44], [2.44, 0.68, 3.7], [5.83, 0.76, 6.23], [2.29, 0.61, 9.14], [0.88, 0.48, 8.77], [3.47, 8.02, 4.56], [1.94, 7.12, 7.46]], "H": [[1.7, 1.6, 1.49], [2.61, 4.88, 2.85], [0.36, 1.44, 8.86], [2.75, 6.5, 0.2], [1.53, 8.58, 5.03], [4.87, 8.96, 1.35], [6.5, 6.56, 6.18], [3.79, 3.49, 0.38], [1.43, 3.23, 1.03], [2.17, 4.38, 9.22], [4.57, 4.83, 3.33], [5.37, 5.51, 1.03], [4.13, 6.05, 6.63], [0.3, 2.24, 2.6], [0.93, 4.59, 2.43], [6.35, 7.2, 1.12], [2.05, 6.09, 1.54], [5.35, 7.32, 5.22], [5.28, 0.89, 5.3], [7.42, 6.2, 8.45], [3.95, 4.64, 1.52], [5.06, 1.45, 0.02], [7.82, 7.44, 9.25]], "N": [[0.1, 3.36, 7.83], [7.54, 1.16, 4.01], [8.6, 5.77, 6.57], [8.44, 3.44, 5.16], [8.8, 2.75, 2.3], [7.08, 8.18, 2.87], [8.04, 8.16, 5.42], [0.96, 7.88, 6.84], [8.99, 1.0, 6.34]], "Si": [[7.86, 1.94, 1.07], [8.66, 7.44, 6.83], [8.08, 0.23, 2.63], [1.1, 8.91, 2.91], [1.05, 0.24, 6.96], [0.03, 4.99, 8.0], [0.08, 2.65, 6.35], [7.58, 0.45, 5.55], [8.94, 5.04, 5.05], [7.82, 2.81, 3.73], [7.35, 7.18, 4.22]]}}, "density": {"method": "It's an input.", "g_per_cm3": 2.73}, "pressure": {"method": "The static pressure at that density, in r²SCAN+rVV10 by our DFT code.", "known_error": "It was within 1.5 GPa of VASP's in 19 films. It depends on the quench, and isn't a prediction of a deposited film's stress.", "caution": "Some of these results are doubtful; see the notes after them.", "gpa": 15.8, "notes_on_the_results": {"caution": ["At this density the quenched network is strongly compressed, so the values below aren't those of a film that is free of stress."]}}, "thermal_conductivity": {"method": "Calculated by the harmonic theory of Allen and Feldman, in r²SCAN+rVV10 without spin, by our plane-wave PAW DFT code. That relaxed the cell's atoms again at its volume, to 0.003 eV/Å, and found its force constants by perturbation theory, at 500 eV and the k-point (¼, ¼, ¼). They were interpolated to 4×4×4 wavevectors. The long-ranged forces of the Born charges are left out in this cell, where the filled and empty levels at that k-point, which may be a defect's, lie within 0.5 eV, and the levels there are smeared by 0.05 eV. A mode's diffusivity sums its couplings to the others by the heat flux, and we gave that sum's delta function a Gaussian's standard deviation of 2.5 meV, which is four spacings of the lower half of the modes. The modes have Bose–Einstein statistics, and the structure is frozen at every temperature. Anharmonicity, the long free paths of sound waves, any electrons' heat and a film's interfaces are left out.", "known_error": "It failed its check, and can read far too low. For 17 films of silicon nitride, silicon and carbon at room temperature, it gave a median 0.7 of the measured value, and 0.4 to 1.0 for eight in ten. It told them apart no better than one constant does. Hydrogenated silicon came out at a third of the measured value, and a bulk diamond-like carbon at under a tenth. Three carbon films read 0.8 to 1.5 at room temperature, and 0.4 to 0.9 at 100 K.", "cautions": ["Some of these results are doubtful; see the notes after them."], "at_300_k_w_per_m_k": 1.48, "along_x_y_and_z_at_300_k_w_per_m_k": [1.23, 1.84, 1.38], "by_temperature_w_per_m_k": {"100 K": 0.414, "150 K": 0.736, "200 K": 1.03, "250 K": 1.28, "300 K": 1.48, "400 K": 1.78, "500 K": 1.98, "600 K": 2.12}, "notes_on_the_results": {"cautions": ["In this cell, halving or doubling the Gaussian changes the value at 100 K by 17%."]}}, "run_times": ["r²SCAN+rVV10 relaxation, perturbation theory and Allen–Feldman sums in our DFT code (116 atoms): 435 s on 16 vCPUs (AMD EPYC)."]}